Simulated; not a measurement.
{"layers_of": "C", "formula": "C", "series": "Only the coverage changes.", "face": "RhAl(110)", "about": "Part of a network of reactions for the thermal atomic layer deposition of RhAl on itself. The slab was cut from the crystal at rev-vdW-DF2's lattice (a = 2.990 Å), and is 6.4 Å thick, with its lowest 50% of atoms held and Al and Rh outermost. In rev-vdW-DF2 it had the lowest surface energy of 8 endings of 5 low-index faces that aren't polar, each in its smallest cell, at chemical potentials midway between those of the film's equilibria with its two neighbouring solids. In rev-vdW-DF2's tests of this slab with Cl, CO and an adatom, a finer k-mesh than the energies' moved an energy of adsorption by up to 0.04 eV (2.3%), a wider cell (where the site was the same) by 0.009 eV (0.5%), and more held layers by 0.06 eV (3.7%), where the percentages are of those energies' mean size.", "method": "Plane-wave PAW DFT in our DFT code. rev-vdW-DF2 made the structures and vibrations, from starts that learned potentials proposed, and r²SCAN+rVV10, optB88-vdW and RPBE are single points on those structures. optB88-vdW is close kin to rev-vdW-DF2, so their agreement shows little. RPBE has no dispersion, so it binds large fragments too weakly, to the slab and to each other. A star marks what is adsorbed. Energies are electronic, with no zero-point energy unless they say so. PET-MAD ran with D3 dispersion. The slab is Al32Rh32, with its lowest 32 atoms held, in a cell of 1.01 nm² by 22.5 Å, with a dipole correction. Its k-mesh is 2×2 shifted for structures and 3×3 for energies, which are extrapolated from a Gaussian smearing of 0.2 eV. Each energy had a search for lower electronic states. rev-vdW-DF2's also tested for a magnet, and the other methods have spin only where it found one. Each layer is the lowest that was found with every copy whole and touching the slab, and with no atom of the slab over about 1.8 Å from its site. It has to repeat with the cell, so an order that doesn't fit is missed. Copies may not come within bonding distance, of about 1.25 single bonds, except by metal, Si or B atoms, or as bare P. Nothing here tests a layer against breaking up, or against a compound of the film.", "known_errors": ["Against 9 binding energies of H, O and small molecules on Ru, Rh and Ir, derived from measurements, the mean absolute error was 0.33 eV (29% of the mean size) in rev-vdW-DF2, 0.49 (43%) in r²SCAN+rVV10, 0.33 (29%) in optB88-vdW and 0.29 (25%) in RPBE. In rev-vdW-DF2, all of them were too strong. RPBE's error is mostly that of NH₃ and two alkanes, which it binds too weakly or not at all. In rev-vdW-DF2, 7 differences between them of over 0.2 eV (0.61 on average) were 25% off, and 100% had the right sign. So rev-vdW-DF2 missed our pass mark (0.2 eV and 25%, with differences under 50% off and 85% right in sign). Trends between faces are barely tested. No measured case had a halogen, a precursor or a large ligand, or was on Mo or a compound.", "Against the 7 densest layers seen in vacuum on Ru and Rh, the mean absolute error was 0.10 of a layer (17% of the mean size) in rev-vdW-DF2, 0.14 (23%) in r²SCAN+rVV10, 0.10 (17%) in optB88-vdW and 0.08 (14%) in RPBE. Ours end where one more molecule binds by under 30 kT, partly at assumed temperatures, and Cl's and Br's were 56% and 31% too dense in rev-vdW-DF2, though slow sticking may limit the measured ones. Against 2 measured falls of binding with coverage on Ru, the mean absolute error was 0.18 eV (41% of the mean size) in rev-vdW-DF2, 0.15 (34%) in r²SCAN+rVV10, 0.18 (40%) in optB88-vdW and 0.07 (16%) in RPBE. So rev-vdW-DF2 met our pass mark (20% in the layers, and 0.2 eV and 50% in the falls). No measured case was of a large ligand, or on Mo or a compound.", "For 42 random fragments and faces, a search twice as long from another seed differed by 0.010 eV a copy on average over 216 counts (4% of their mean change with coverage), and 0.24 at worst, where no atom of the slab had moved by over 0.8 Å. Where one had, it was 0.037 eV a copy on average over 69 counts (11% of their mean change with coverage), and 0.23 at worst.", "In 54 random cases with no spin in the narrower cells, VASP's r²SCAN+rVV10 gave the changes in a copy's mean energy with coverage within 0.011 eV of this program's on average (2.4% of their mean size), and 0.05 eV at worst."], "search": "At each count the learned potential PET-MAD began 64 to 112 relaxations, of ordered and random arrangements and of changes to the lowest. Another learned potential also ranked the lowest, with short anneals. DFT relaxed up to 4 of each count, and a lower one may exist.", "reaction": "CH4(g) → C* + 2 H2(g)", "how_to_read": "A further copy's energy is the mean for those added since the row before. Structures have z from the clean slab's highest atom. Only the last listed copy vibrates, with everything else still, and it needn't be a typical one.", "clean_face_in_rev-vdW-DF2": {"sides_Å": [[10.36, 0.0], [-3.45, 9.76]], "repeats_of_its_smallest_cell": 8, "work_function_eV": 5.05, "highest_atoms_Å": "Al 6.90 6.10 -2.19; Al 1.73 6.10 -2.19; Al 5.18 3.66 -2.19; Al 8.63 1.22 -2.19; Al 0.00 3.66 -2.19; Al 3.45 1.22 -2.19; Al 3.45 8.54 -2.19; Al -1.73 8.54 -2.19; Rh 4.32 6.10 -2.25; Rh -0.86 6.10 -2.25; Rh 2.59 3.66 -2.25; Rh 6.04 1.22 -2.25; Rh 7.77 3.66 -2.25; Rh 0.86 1.22 -2.25; Rh 0.86 8.54 -2.25; Rh 6.04 8.54 -2.25; Al 5.18 7.32 0.00; Al 0.00 7.32 0.00; Al 3.45 4.88 0.00; Al 6.91 2.44 0.00; Al -1.72 4.88 0.00; Al 1.73 2.44 0.00; Al 5.18 0.00 0.00; Al 0.00 0.00 0.00; Rh 6.04 4.88 -0.18; Rh 0.87 4.88 -0.19; Rh 4.32 2.44 -0.19; Rh 7.77 0.00 -0.19; Rh -0.86 2.44 -0.18; Rh 2.59 0.00 -0.19; Rh 2.59 7.32 -0.19; Rh -2.59 7.32 -0.19"}, "layers": [{"copies": 1, "per_nm²": 1.0, "each_further_copy_eV": {"rev-vdW-DF2": 2.84, "r²SCAN+rVV10": 3.01, "optB88-vdW": 2.81, "RPBE": 3.3, "range": "0.49 eV, 16% of their mean size (0.20 eV without RPBE)", "signs": "agree"}, "in_rev-vdW-DF2": {"copies_by_their_bonds": {"C to 2 Al and 2 Rh": 1}, "bonds_to_the_slab_Å": {"C–Al": "1.91", "C–Rh": "2.10"}, "mean_bader_charge_e": -1.64, "work_function_eV": 5.03, "largest_move_of_a_slab_atom_Å": 0.41, "the_last_copy's_wavenumbers_cm-1": "264 440 794", "structure_Å": "C 2.59 3.66 0.43"}}, {"copies": 4, "per_nm²": 4.0, "each_further_copy_eV": {"rev-vdW-DF2": 3.01, "r²SCAN+rVV10": 3.13, "optB88-vdW": 3.05, "RPBE": 3.36, "range": "0.35 eV, 11% of their mean size (0.12 eV without RPBE)", "signs": "agree"}, "mean_of_all_copies_eV": {"rev-vdW-DF2": 2.97, "r²SCAN+rVV10": 3.1, "optB88-vdW": 2.99, "RPBE": 3.34}, "in_rev-vdW-DF2": {"copies_by_their_bonds": {"C to 2 Al and 2 Rh": 4}, "bonds_to_the_slab_Å": {"C–Al": "1.89 to 2.50", "C–Rh": "1.85 to 2.10"}, "to_the_nearest_other_copy_Å": "4.99 to 5.00", "mean_bader_charge_e": -1.17, "work_function_eV": 5.01, "largest_move_of_a_slab_atom_Å": 0.42, "the_last_copy's_wavenumbers_cm-1": "105 593 625", "structure_Å": "C 2.59 3.66 0.45; C 0.86 8.54 0.45; C 8.64 1.21 1.06; C 6.90 6.11 1.06"}}, {"copies": 6, "per_nm²": 5.9, "each_further_copy_eV": {"rev-vdW-DF2": 3.66, "r²SCAN+rVV10": 3.97, "optB88-vdW": 3.67, "RPBE": 4.0, "range": "0.34 eV, 9% of their mean size (0.31 eV without RPBE)", "signs": "agree"}, "mean_of_all_copies_eV": {"rev-vdW-DF2": 3.2, "r²SCAN+rVV10": 3.39, "optB88-vdW": 3.22, "RPBE": 3.56}, "in_rev-vdW-DF2": {"copies_by_their_bonds": {"C to 1 Al and 2 Rh": 4, "C to 2 Al and 2 Rh": 2}, "bonds_to_the_slab_Å": {"C–Al": "1.94 to 2.00", "C–Rh": "1.90 to 1.95"}, "to_the_nearest_other_copy_Å": "3.49 to 3.54", "mean_bader_charge_e": -1.14, "work_function_eV": 5.36, "largest_move_of_a_slab_atom_Å": 0.55, "the_last_copy_is_bonded": "C to 1 Al and 2 Rh", "the_last_copy's_wavenumbers_cm-1": "467 521 638", "structure_Å": "C 3.35 8.63 0.62; C -1.62 8.46 0.62; C 5.95 6.25 1.00; C 2.11 5.38 0.98; C 9.59 1.07 1.00; C 3.07 1.95 0.98"}}, {"copies": 8, "per_nm²": 7.9, "mean_of_all_copies_eV": {"rev-vdW-DF2": 3.3, "r²SCAN+rVV10": 3.54, "optB88-vdW": 3.28, "RPBE": 3.65}, "in_rev-vdW-DF2": {"copies_by_their_bonds": {"C to 2 Al and 2 Rh": 6, "C to 1 Al and 2 Rh": 1, "C to 2 Al and 3 Rh": 1}, "bonds_to_the_slab_Å": {"C–Al": "1.94 to 2.24", "C–Rh": "1.87 to 2.28"}, "to_the_nearest_other_copy_Å": "3.00 to 3.41", "mean_bader_charge_e": -1.36, "work_function_eV": 5.12, "largest_move_of_a_slab_atom_Å": 1.5, "the_last_copy_is_bonded": "C to 2 Al and 2 Rh", "the_last_copy's_wavenumbers_cm-1": "297 505 649", "structure_Å": "C 3.76 8.40 0.41; C 1.11 6.29 0.84; C 10.00 1.13 0.75; C 7.63 3.46 0.02; C 5.80 5.82 1.54; C 4.70 1.06 0.89; C -1.58 8.35 1.13; C 2.60 3.68 0.79"}}, {"copies": 9, "per_nm²": 8.9, "mean_of_all_copies_eV": {"rev-vdW-DF2": 3.41, "r²SCAN+rVV10": 3.67, "optB88-vdW": 3.39, "RPBE": 3.76}, "in_rev-vdW-DF2": {"copies_by_their_bonds": {"C to 2 Al and 2 Rh": 6, "C to 1 Al and 2 Rh": 2, "C to 2 Al and 3 Rh": 1}, "bonds_to_the_slab_Å": {"C–Al": "1.91 to 2.39", "C–Rh": "1.85 to 2.16"}, "to_the_nearest_other_copy_Å": "2.34 to 3.41", "mean_bader_charge_e": -1.3, "work_function_eV": 4.91, "largest_move_of_a_slab_atom_Å": 1.67, "the_last_copy_is_bonded": "C to 2 Al and 2 Rh", "the_last_copy's_wavenumbers_cm-1": "388 541 650", "structure_Å": "C 3.83 8.31 0.49; C -1.62 8.25 1.06; C 7.49 3.37 -0.07; C 1.27 6.15 0.61; C -0.34 1.11 0.90; C 5.80 5.72 1.66; C -0.25 4.37 0.47; C 2.74 3.30 1.46; C 4.68 0.93 0.70"}}, {"copies": 10, "per_nm²": 9.9, "mean_of_all_copies_eV": {"rev-vdW-DF2": 3.36, "r²SCAN+rVV10": 3.63, "optB88-vdW": 3.33, "RPBE": 3.77}, "in_rev-vdW-DF2": {"copies_by_their_bonds": {"C to 2 Al and 3 Rh": 3, "C to 2 Al and 1 Rh": 3, "C to 2 Al and 2 Rh": 2, "C to 2 Al and 5 Rh": 1, "C to 3 Al and 2 Rh": 1}, "bonds_to_the_slab_Å": {"C–Al": "1.89 to 2.40", "C–Rh": "1.89 to 2.29"}, "to_the_nearest_other_copy_Å": "2.86 to 3.33", "copies_under_a_slab_atom": 4, "mean_bader_charge_e": -1.47, "work_function_eV": 4.56, "largest_move_of_a_slab_atom_Å": 1.58, "the_last_copy_is_bonded": "C to 3 Al and 2 Rh", "the_last_copy's_wavenumbers_cm-1": "300 519 752", "structure_Å": "C 8.12 5.09 -0.67; C 6.14 8.36 0.13; C 0.97 8.83 0.02; C -0.17 4.32 1.56; C 1.56 0.96 1.09; C 5.08 5.40 1.25; C 2.37 3.45 -0.06; C 3.50 8.46 1.54; C 5.27 1.84 1.18; C 8.69 1.52 0.21"}}, {"copies": 11, "per_nm²": 10.9, "mean_of_all_copies_eV": {"rev-vdW-DF2": 3.46, "r²SCAN+rVV10": 3.71, "optB88-vdW": 3.43, "RPBE": 3.86}, "in_rev-vdW-DF2": {"copies_by_their_bonds": {"C to 2 Al and 1 Rh": 4, "C to 2 Al and 3 Rh": 4, "C to 2 Al and 2 Rh": 2, "C to 3 Al and 2 Rh": 1}, "bonds_to_the_slab_Å": {"C–Al": "1.89 to 2.54", "C–Rh": "1.88 to 2.22"}, "to_the_nearest_other_copy_Å": "2.98 to 3.24", "copies_under_a_slab_atom": 4, "mean_bader_charge_e": -1.46, "work_function_eV": 4.58, "largest_move_of_a_slab_atom_Å": 1.49, "the_last_copy_is_bonded": "C to 3 Al and 2 Rh", "the_last_copy's_wavenumbers_cm-1": "296 509 853", "structure_Å": "C -0.04 3.45 1.62; C 3.49 8.75 1.62; C 1.50 0.36 1.27; C 1.02 9.04 -0.07; C 5.00 5.59 1.15; C -1.55 6.62 1.15; C 2.44 3.16 -0.07; C 7.92 3.96 -0.09; C 5.89 8.25 -0.09; C 5.40 2.08 1.27; C 1.73 6.10 0.33"}}, {"copies": 12, "per_nm²": 11.9, "mean_of_all_copies_eV": {"rev-vdW-DF2": 3.56, "r²SCAN+rVV10": 3.8, "optB88-vdW": 3.54, "RPBE": 3.95}, "in_rev-vdW-DF2": {"copies_by_their_bonds": {"C to 2 Al and 3 Rh": 4, "C to 2 Al and 2 Rh": 4, "C to 2 Al and 1 Rh": 4}, "bonds_to_the_slab_Å": {"C–Al": "1.89 to 2.20", "C–Rh": "1.82 to 2.23"}, "to_the_nearest_other_copy_Å": "3.00 to 3.16", "copies_under_a_slab_atom": 4, "mean_bader_charge_e": -1.41, "work_function_eV": 4.4, "largest_move_of_a_slab_atom_Å": 1.63, "the_last_copy_is_bonded": "C to 2 Al and 2 Rh", "the_last_copy's_wavenumbers_cm-1": "308 452 949", "structure_Å": "C 0.97 9.07 -0.03; C 0.06 3.63 1.70; C 1.42 0.45 1.24; C 4.95 5.44 1.23; C 2.48 3.14 -0.03; C 3.39 8.58 1.70; C 5.48 2.00 1.24; C 5.84 8.02 -0.01; C -1.50 6.77 1.23; C 7.96 4.19 -0.02; C 1.73 6.10 0.38; C 8.63 1.22 0.37"}}], "denser_layers": "With 13 copies PET-MAD's relaxations left no such layer: two copies came within bonding distance (32 starts). DFT didn't try that count. So the last row is where the search ended, and a real layer may saturate before or after it.", "lower_structures": ["In rev-vdW-DF2, with 8 in the cell, a start in which one of the slab's atoms left its site ended 0.53 eV a cell lower, so that layer is at best metastable.", "In rev-vdW-DF2, with 9 in the cell, a start in which one of the slab's atoms left its site ended 0.51 eV a cell lower, so that layer is at best metastable.", "In rev-vdW-DF2, with 11 in the cell, a start in which one of the slab's atoms left its site ended 0.56 eV a cell lower, so that layer is at best metastable.", "In rev-vdW-DF2, with 12 in the cell, a start in which two copies came within bonding distance ended 4.77 eV a cell lower, so that layer is at best metastable."], "whether_the_methods_agree_on_further_copies": {"margin_eV": 0.05, "on_each_member's_sign": {"agree": 3, "disagree": 0}, "on_each_pair's_order": {"agree": 3, "disagree": 0}}, "doubts": ["Some of these results are doubtful; see the notes after them."], "notes_on_the_results": {"doubts": ["With 8, 9, 10, 11, 12 in the cell, atoms of the slab move by up to 1.7 Å, which the listed structures don't show. So those energies include a lifting of atoms or a rebuilding of the face, which wasn't searched for itself. They can lie several eV a cell above the lowest, so no further copy's energy is listed between such a row and the next."]}, "run_times": ["a search for a fragment's layers with the learned potential PET-MAD (80 atoms): 2,221 s on 16 vCPUs (AMD EPYC).", "anneals by molecular dynamics, and relaxations with a learned potential, and not DFT, 8 runs (65 to 76 atoms): 85 to 136 s each on one shared H100.", "relaxations with a learned potential, and not DFT, 8 runs (65 to 76 atoms): 1 to 3 s each on one shared H100.", "rev-vdW-DF2 relaxation of a slab in our DFT code, 31 runs (64 to 76 atoms): 21 to 248 s each on 16 vCPUs (AMD EPYC).", "rev-vdW-DF2 single point on a slab in our DFT code, with a search for lower electronic states, 10 runs (64 to 76 atoms): 12 to 280 s each on 16 vCPUs (AMD EPYC).", "r²SCAN+rVV10 single point on a slab in our DFT code, with a search for lower electronic states, 9 runs (64 to 76 atoms): 55 to 115 s each on 16 vCPUs (AMD EPYC).", "optB88-vdW single point on a slab in our DFT code, with a search for lower electronic states, 9 runs (64 to 76 atoms): 19 to 50 s each on 16 vCPUs (AMD EPYC).", "RPBE single point on a slab in our DFT code, with a search for lower electronic states, 9 runs (64 to 76 atoms): 16 to 51 s each on 16 vCPUs (AMD EPYC, Intel Xeon).", "rev-vdW-DF2 force constants of an adsorbate by finite differences in our DFT code, 8 runs (65 to 76 atoms): 69 to 92 s each on 16 vCPUs (AMD EPYC)."]}